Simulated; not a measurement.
{"formula": "Au3ScO6", "space_group": "P-1", "property": "point defect", "of": {"defect": "interstitial Sc"}, "method": {"name": "r²SCAN supercell at one k-point, searched from several starting structures in PBEsol, relaxed in VASP, given its energies by single points in our DFT code, corrected for its size, and set against HSE06's band edges", "program": "VASP 6.6.1 for the supercells' structures, with our DFT code for their energies, our DFT code for the band edges and the permittivity, and pydefect 0.10.1 for the correction", "known_error": "This sort of defect wasn't checked systematically, but donors' levels deeper than 0.1 eV were 0.4 eV from measured ones on average, and anion vacancies' 0.6 eV; formation energies were 0.5 eV off for Schottky and Frenkel pairs, nearly all in halides, and a like calculation of neutral oxygen vacancies was 0.8 eV off. All those tests but the oxygen vacancies' had VASP's energies for the supercells, and not our DFT code's. The cells weren't relaxed again in our DFT code, which would usually change the energies only slightly."}, "notes": ["Charges from +3 to +1 were calculated, in a supercell of 60 atoms whose images lie 9.6 Å apart. There, at one mean-value k-point, away from Γ, VASP relaxed eight defect structures with PBEsol, and then, with r²SCAN, the best at each charge that the defect held. A relaxation stops, often at its first step in the second functional, once it is predicted to gain under 4 meV more in the first or 8 meV in the second, and that gain is counted. One that runs out of steps may have up to 50 meV left. The size correction (after Kumagai and Oba) uses a static permittivity of 9.4 to 12.9 by axis.", "Where Sc has a partly filled d or f shell, its levels are less sure, since r²SCAN misplaces such a shell.", "The remaining notes are on the crystal's structure and ground state.", "In our tests on compounds of Rh, Ir, Pd, Pt or Au with oxygen or a halogen, the gap in r²SCAN was typically 30 to 50% narrower than HSE06's, which may itself be too wide."], "caution": "Some of these results are doubtful; see the notes after them.", "structure": {"cell": {"a": 4.367, "b": 5.727, "c": 5.832, "alpha": 67.9, "beta": 87.1, "gamma": 90.82}, "sites": [["Au", "1a", 0, 0, 0], ["Au", "1e", 0.5, 0.5, 0], ["Au", "1f", 0.5, 0, 0.5], ["Sc", "1g", 0, 0.5, 0.5], ["O", "2i", 0.1793, 0.1435, 0.6517], ["O", "2i", 0.2393, 0.6884, 0.154], ["O", "2i", 0.3172, 0.6549, 0.6745]], "relaxed_in": "r²SCAN", "starting_structure": "a guess, made by putting other elements into another crystal's structure, and relaxing or resizing it with learned potentials"}, "values": {"host_band_gap_eV": 2.54, "stable_charges": [3, 1], "further_charges_may_be_stable": true, "transition_levels": [{"charges": "+3/+1", "above_valence_band_eV": 1.24, "below_conduction_band_eV": 1.29}], "formation_energy_with_fermi_level_at_valence_band_top_eV": {"+3": 0.64, "+1": 3.12}, "formation_energy_with_fermi_level_in_mid_gap_eV": 4.39, "growth_for_these_energies": {"chemical_potentials_from_elements_at_0_K_eV": {"Sc": -9.22}, "in_equilibrium_with": ["elemental Au", "solid Sc₂O₃ from the Materials Project"]}}, "ground_state": {"method": "r²SCAN", "program": "our DFT code", "energy_above_hull_meV_per_atom": 0, "magnetic_order": "none"}, "notes_on_the_results": {"notes": ["Aligned by the mean electrostatic potential, HSE06's valence-band top lies 0.84 eV below r²SCAN's, and its conduction-band bottom 0.47 eV above r²SCAN's, whose gap is 1.23 eV with the supercell's settings. These values leave out spin–orbit coupling, which narrows the ground state's gap by 0.02 eV. Unless it is said below, a deep level stays put while those edges move, so its depth changes by that edge's shift.", "The formation energies and levels are from single points in our DFT code with r²SCAN, at the same k-point, on the structures that VASP relaxed: the perfect cell's and the defect's at charges of +3, +2 and +1, and also as the trapped electron distorts it. The elements' energies are our DFT code's too, as the chemical potentials are. The structures, the spins, the orbitals that decide which states count, the band masses and the relaxation that follows a capture are VASP's. So are r²SCAN's own gap and band edges above.", "The level (+3/+1) takes more than one electron at once, but there the charge +2 lies 0.04 eV higher with its electron self-trapped (and its self-interaction taken out), so near that a negative U isn't shown. It isn't known whether the defect can turn negative.", "At a charge of +3, it has 6 O at 2.04 to 2.15 Å, and 2 Sc atoms have moved 0.7 Å away from it. At a charge of +1, it has 4 O at 1.99 to 2.20 Å, and one Au atom has moved 1.8 Å away from it.", "By these energies the crystal can't form from O₂ at 1000 K and 1 bar (−1.10 eV for O), so the growth that needs the least of that gas is taken, whether or not it is the best. From its element at 0 K, whatever else that would form, it costs 9.22 eV less.", "The following capture's numbers are only for information, and aren't settled, since one of its two states is never stable. At a charge of +2 the defect can capture a hole from the valence-band top, which frees 1.29 eV. The atoms then move, by 2.1 amu^½ Å in mass-weighted distance, and give 0.49 eV to phonons, so the emission peaks at 0.80 eV. Of that relaxation, 0.12 eV is the correction for the cell's size, mostly for the ions' polarisation beyond it. The motion and its forces are only those within the cell. By the forces that set off that motion, the phonons' mean energy is 58 meV, and so the Huang–Rhys factor is 8.5. That makes the band 0.40 eV wide at half its height in the cold, and 0.44 eV at 300 K. The two states' parabolas cross 0.32 eV up, which is the classical barrier to capture without light. Any error in HSE06's gap passes into these energies. This capture is at the level (+3/+2), 1.29 eV above the valence-band top and 1.25 eV below the conduction-band bottom. That isn't among the levels above, since the state at a charge of +2 misses being stable by 0.04 eV where it comes nearest. In that state the electron traps itself. 40% of its orbital is on one Au, with 35% in all on four O nearby. The Au's 4 bonds to O, of 1.97 to 2.09 Å, lengthen by between 0.05 and 0.15 Å.", "These further numbers aren't settled. With a calculated band mass of 1.7 free-electron masses, a hydrogen-like model would bind the electron at a charge of 0 by roughly 0.18 eV.", "No charge more negative than +1 was calculated. The defect may rearrange again to take more carriers, so which of those are stable isn't known.", "These numbers aren't settled, and are only for information. With the Fermi level at the valence-band top, the formation energy came out at 5.48 eV or less at a charge of 0. A bound isn't a run's energy, but that of the next charge with a weakly bound carrier added.", "With the Fermi level at the valence-band top, the formation energy is 1.93 eV at a charge of +2. By these runs that charge is never stable.", "The size correction reaches 1.9 eV, so the energy at a charge of +3 is less sure. Only its likeliest places were calculated, so a lower one may have been missed. Only the nearest neighbours are listed, so longer bonds may be left out. HSE06 often makes so wide a gap too narrow, by a few tenths of an eV or, in the widest, by over 2 eV, so levels may lie further from one edge or both than is given, and one just inside the true gap may be missed. The edges' error also passes into the formation energies of charged states, and of those with a shallow or localised carrier."]}, "run_times": {"this_property": ["Our DFT code, r²SCAN single point (10 atoms, 72 k-points): 9 s on 4 vCPUs (AMD EPYC).", "Our DFT code, HSE06 single point with band energies (10 atoms, 120 k-points, bands at 4 k-points): 76 s on 16 vCPUs (AMD EPYC).", "Our DFT code, r²SCAN single point with band energies (10 atoms, 140 k-points, bands at 4 k-points): 14 s on 4 vCPUs (AMD EPYC).", "Our DFT code, r²SCAN DFPT Γ-point phonons, permittivity and Born charges with their ground state (10 atoms, 180 k-points, further k-points of its own for the field's response): 63 s on 16 vCPUs (AMD EPYC).", "pydefect, finite-size charge corrections, 19 runs: 2 to 3 s each on 4 vCPUs, summing to 40 s.", "Our DFT code, r²SCAN single point, 5 runs (1 k-point): from 23 s (61 atoms, charged cell) to 50 s (61 atoms, spin-polarised, charged cell) on 4 vCPUs (Intel Xeon), summing to 2.9 min.", "Our DFT code, r²SCAN single point with band energies (10 atoms, 140 k-points, bands at 16 k-points): 26 s on 4 vCPUs (Intel Xeon).", "Its runs, timed or not, include those on the perfect crystal, and any on an element, but not those behind its hull of competing phases."]}}